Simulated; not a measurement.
{"formula": "CuCrP2S6", "space_group": "P2_1/c", "property": "lattice thermal conductivity", "of": {"temperature_K": 600}, "method": {"name": "the phonons' Boltzmann equation with three-phonon, four-phonon and isotope scattering but none by spins, and wave-like tunnelling between branches, on forces from r²SCAN+rVV10", "program": "The DFT code, phono3py 4.13 and FourPhonon 1.3, with our own scripts for the force constants", "known_error": "In our test of r²SCAN+rVV10 near 300 K on 14 crystals of layers or chains, and none of molecules, it was typically a factor of 1.4 from the measured value, and mostly too high. None of those was a metal or a magnet, or held hydrogen."}, "notes": ["The conductivity is a mean over directions, for the perfect lattice as it is at 0 K, whether or not that survives to this temperature.", "The force constants were fitted to the forces in 70 randomly displaced supercells, with Born charges found by perturbation theory with PBEsol+U, on the crystal as relaxed in that, with a U of 2.8 eV on Cr.", "The forces are those of the antiferromagnetic state that was calculated, at 0 K. Heat that the spins carry is left out, and so is their scattering of phonons. That scattering would lower the lattice's part, above all where the spins are disordered. In our test at 300 K, MnF₂, MnO and MnTe, and NiO and Fe₂O₃ with a U, came out at 0.7 to 1.4 times their measured conductivities, but Cr₂O₃ at 3.4 times.", "The strongest bonds set the cubic forces' share, which says little of a loosely held atom.", "The carriers' medians are weighted by the heat that each mode carries, and that of the free path needn't be the product of the other two. These medians follow whichever modes still carry the heat, so more scattering can raise them.", "Branches are counted from the lowest at each wavevector.", "The phonons' mesh has 105 wavevectors, and a listed mode's share of the heat is that of all its equivalent wavevectors together. The modes nearest Γ also stand for the longer waves that the mesh misses, so their shares, and those of the lowest frequencies, depend on the mesh. The four-phonon rates are sampled at random, so the lifetime and share of a mode that is scattered mostly that way can be far off.", "Tunnelling between branches is in the conductivity, and is left out of the shares of the heat and of the medians.", "The heat capacity and the diffusivity too are the vibrations' alone.", "Wavevectors q are in the reciprocal axes of the conventional cell.", "The remaining notes are on the crystal's structure and ground state.", "A measured crystal that otherwise matches it is reported with a distortion to a lower symmetry, which the calculated one lacks.", "Without a U, the gap in r²SCAN+rVV10 of a compound with moments on an open d shell can be several times too narrow.", "r²SCAN+rVV10 can choose the wrong magnetic order, or give one to a crystal that really has none."], "caution": "Some of these results are doubtful; see the notes after them.", "structure": {"cell": {"a": 5.936, "b": 10.295, "c": 13.448, "beta": 106.62}, "sites": [["Cu", "4e", 0.179, 0.2517, 0.1394], ["Cr", "4e", 0.2514, 0.585, 0.2492], ["P", "4e", 0.2057, 0.5859, 0.6678], ["P", "4e", 0.3115, 0.5787, 0.836], ["S", "4e", -0.0033, 0.0605, 0.6223], ["S", "4e", 0.0224, 0.571, 0.3744], ["S", "4e", 0.0228, 0.7476, 0.1299], ["S", "4e", 0.4667, 0.7417, 0.3802], ["S", "4e", 0.4857, 0.5806, 0.1266], ["S", "4e", 0.4903, 0.072, 0.8695]], "relaxed_in": "r²SCAN+rVV10", "starting_structure": "a calculated one from the Materials Project"}, "values": {"conductivity_W_per_m_K": 2.2, "conductivity_by_axis_W_per_m_K": null, "principal_conductivities_W_per_m_K": null, "isotopically_pure_conductivity_W_per_m_K": 2.2, "conductivity_in_100_nm_grains_W_per_m_K": 1.7, "frequency_below_which_heat_is_carried_in_100_nm_grains_cm-1": {"50%": 62, "90%": 125}, "percent_of_heat_by_the_lowest_three_branches_in_100_nm_grains": 26, "lattice_thermal_diffusivity_mm2_per_s": 1.1, "isochoric_heat_capacity_MJ_per_m3_K": 2.01, "heat_carriers": {"median_free_path_nm": 26, "median_speed_km_per_s": 2.9, "median_lifetime_ps": 8.7, "percent_of_heat_capacity_that_carries_half_the_heat": 0.68}, "frequency_below_which_heat_is_carried_cm-1": {"50%": 53, "90%": 108}, "percent_of_heat_by_frequency_cm-1": {"0 to 40": 35, "40 to 60": 22, "60 to 80": 23, "80 to 100": 8, "100 to 120": 4, "120 to 140": 2, "140 to 160": 2, "over 160": 4}, "percent_of_heat_by_branch": {"1": 12, "2": 21, "3": 3, "4": 2, "5": 11, "6": 6, "7 to 120": 45}, "modes_that_carry_the_most_heat": [{"branch": 5, "at": "q = (0, 1/5, 1/3)", "equivalent_wavevectors": 4, "frequency_cm-1": 44, "speed_km_per_s": 4.9, "lifetime_ps": 13, "percent_of_heat": 5.3}, {"branch": 2, "at": "q = (0, 1/5, 0)", "equivalent_wavevectors": 2, "frequency_cm-1": 24, "speed_km_per_s": 3.7, "lifetime_ps": 53, "percent_of_heat": 5.2}, {"branch": 8, "at": "q = (1/7, 1/5, 0)", "equivalent_wavevectors": 4, "frequency_cm-1": 63, "speed_km_per_s": 5.0, "lifetime_ps": 9.3, "percent_of_heat": 3.7}, {"branch": 2, "at": "q = (1/7, 0, 0)", "equivalent_wavevectors": 2, "frequency_cm-1": 30, "speed_km_per_s": 3.6, "lifetime_ps": 27, "percent_of_heat": 3.5}, {"branch": 8, "at": "q = (1/7, 1/5, −1/3)", "equivalent_wavevectors": 4, "frequency_cm-1": 64, "speed_km_per_s": 4.8, "lifetime_ps": 8.9, "percent_of_heat": 3.4}, {"branch": 2, "at": "q = (1/7, 0, −1/3)", "equivalent_wavevectors": 2, "frequency_cm-1": 32, "speed_km_per_s": 3.5, "lifetime_ps": 27, "percent_of_heat": 3.4}, {"branch": 2, "at": "q = (1/7, 1/5, 0)", "equivalent_wavevectors": 4, "frequency_cm-1": 40, "speed_km_per_s": 3.5, "lifetime_ps": 15, "percent_of_heat": 3.0}, {"branch": 2, "at": "q = (0, 1/5, 1/3)", "equivalent_wavevectors": 4, "frequency_cm-1": 28, "speed_km_per_s": 2.9, "lifetime_ps": 19, "percent_of_heat": 2.6}], "heat_capacity_weighted_anharmonic_linewidth_percent_of_frequency": 3.2, "that_linewidth_without_four_phonon_scattering_percent": 1.8, "cubic_forces_at_classical_thermal_displacements_percent_of_harmonic": 23, "four_phonon_percent_of_heat_carrying_phonons_scattering": 24, "tunnelling_percent_of_conductivity": 10}, "ground_state": {"method": "r²SCAN+rVV10", "program": "dft", "energy_above_hull_meV_per_atom": 0, "magnetic_order": "antiferromagnetic", "kind_of_order_is_decided_in_this_method": false}, "notes_on_the_results": {"notes": ["The direction of the lowest principal value lies along the normal to a and b.", "The values by direction aren't settled, since the mesh of phonons is too coarse for them.", "The conductivity would be 46% higher without four-phonon scattering, and 1% lower in the relaxation-time approximation.", "Our own correction for the longest sound waves, which phono3py's mesh samples poorly, gives 15% of the conductivity.", "The grains' walls are taken to scatter every phonon. The conductivity in grains includes 0.23 W/(m K) of tunnelling, which was calculated again with the walls' scattering added to the modes' widths.", "Tunnelling isn't calculated again for the mean values without four-phonon scattering and with one isotope of each element, but is held at 0.23 W/(m K).", "By the fitted force constants, the lowest optical mode at Γ is 28 cm⁻¹, moving the atoms mostly along a, with 50% of its kinetic energy on S, 19% on Cu, 16% on P and 14% on Cr; and the lowest mode of the waves that double the cell, at q = (0, 0, 1/2), is 20 cm⁻¹, with 51% of its kinetic energy on S, 18% on Cu, 16% on P and 14% on Cr. Under 40 cm⁻¹ the fit can be off by tens of cm⁻¹, and can hide a weak instability. A mode can be low because its atoms are heavy, so these shares needn't show which atom is held most loosely.", "A separate calculation of its harmonic spectrum, by frozen waves, found no imaginary mode at its own wavevectors.", "The remaining notes are on the crystal's structure and ground state.", "The magnetic order is undecided, since the lowest states are too close to rank with confidence.", "The gap depends on the order: in r²SCAN+rVV10 and on the same k-points, another state, with a net moment of 3.0 μB per formula unit, has a gap that is 0.08 eV narrower."]}, "run_times": {"this_property": ["Drawing of randomly displaced supercells: 4 s on 4 vCPUs (AMD EPYC).", "r²SCAN+rVV10 single point, 74 runs (spin-polarised): from 22 s (120 atoms, 3 k-points) to 5.9 min (200 atoms, 2×2×2 k-mesh) on 16 vCPUs, summing to 2.3 h.", "PBEsol+U single point (40 atoms, 16 k-points, spin-polarised): 11 s on 16 vCPUs (AMD EPYC).", "PBEsol+U relaxation, 2 runs (40 atoms, spin-polarised): 26 s (16 k-points, 9 steps) and 30 s (48 k-points, 2 steps) on 16 vCPUs (AMD EPYC).", "PBEsol+U single point with band energies, 3 runs (40 atoms, 48 k-points, spin-polarised): from 55 s (bands at 32 k-points) to 2.6 min (bands at 20 k-points) on 16 vCPUs, summing to 6.0 min.", "PBEsol+U DFPT permittivity and Born charges with their ground state (40 atoms, 36 k-points, further k-points of its own for the field's response, spin-polarised): 5.3 min on 16 vCPUs (AMD EPYC).", "phono3py and FourPhonon, phonon Boltzmann transport with three-phonon scattering and randomly sampled four-phonon processes, after a fit of force constants to given forces (40 atoms, 105 three-phonon q-points): 16 min on 16 vCPUs (AMD EPYC).", "Together these used 44 vCPU-hours."]}}